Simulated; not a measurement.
{"formula": "PbCd3Cl8", "space_group": "R-3m", "property": "band gap", "method": {"name": "HSE06, without phonons or spin–orbit coupling, but for the values that name the coupling", "program": "dft"}, "notes": ["HSE06's band edges were sought on its k-mesh, at points where the ground state's bands lie at or near their edges, and where its own levels pointed to a narrower gap. So a place that symmetry doesn't fix is usually taken from those bands, and is only rough.", "The change that spin–orbit coupling makes to the gap is from HSE06 made self-consistent with it.", "In our tests on five halides of Tl or Pb, HSE06's gap with the coupling was 0.4 to 1.0 eV narrower than the measured one.", "Coordinates of k are in the reciprocal axes of the conventional cell."], "values": {"band_gap_eV": 4.03, "gap_type": "indirect", "valence_top_at": "near k = (0.2, 0.5, 0.5)", "conduction_bottom_at": "Γ", "least_direct_gap_eV": 4.83, "least_direct_gap_at": "Γ", "band_gap_with_spin_orbit_eV": 4.0, "least_direct_gap_with_spin_orbit_eV": 4.7}, "structure": {"cell": {"a": 7.932, "c": 17.314}, "sites": [["Pb", "3a", 0, 0, 0], ["Cd", "9e", 0.5, 0, 0], ["Cl", "6c", 0, 0, 0.2509], ["Cl", "18h", 0.1538, 0.8462, 0.5833]], "relaxed_in": "r²SCAN+rVV10", "starting_structure": "a calculated one from the Alexandria database"}, "ground_state": {"method": "r²SCAN+rVV10", "program": "dft", "energy_above_hull_meV_per_atom": 41, "band_gap_eV": 3.35, "band_gap_with_spin_orbit_eV": 3.33, "magnetic_order": "none"}, "notes_on_the_results": {"on_the_method": {"known_error": "In our tests on ten ionic halides to which it gave 4 to 6 eV, HSE06 was 1.1 to 2.6 eV narrower than the measured band gap."}}, "run_times": {"this_property": ["HSE06 single point with band energies, 2 runs (12 atoms): 9 s (16 k-points, bands at 1 k-point) and 18 s (3×3×3 k-mesh, bands at 4 k-points) on 16 vCPUs (AMD EPYC).", "HSE06+SOC single point with band energies (12 atoms, 16 k-points, bands at 1 k-point): 54 s on 16 vCPUs (AMD EPYC).", "Together these used 22 vCPU-minutes."]}}